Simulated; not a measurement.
{"formula": "K2CuCdF6", "space_group": "Cmmm", "property": "a calculation that gave no result", "of": {"calculation": "magnetocrystalline anisotropy", "settings": {"functional": "r2SCAN", "self-consistent": false}}, "method": {"name": "magnetocrystalline anisotropy, for the crystal as relaxed in r²SCAN+U (U = 3 eV on Cu)", "program": "dft"}, "notes": ["The remaining notes are on the crystal's structure and ground state.", "In our tests on five chlorides and bromides, the gap in r²SCAN with a U was up to 1.5 eV too narrow. We have tested no fluoride, whose gap may be several eV too narrow.", "r²SCAN+U can choose the wrong magnetic order, or give one to a crystal that really has none.", "With a U, an order of the d orbitals can distort a crystal far more than it really does."], "caution": "The crystal's structure or ground state is in some doubt; see the notes after the results.", "structure": {"cell": {"a": 8.2, "b": 8.418, "c": 4.32}, "sites": [["K", "4e", 0.25, 0.25, 0], ["Cu", "2c", 0.5, 0, 0.5], ["Cd", "2d", 0, 0, 0.5], ["F", "2a", 0, 0, 0], ["F", "2b", 0.5, 0, 0], ["F", "4h", 0.2695, 0, 0.5], ["F", "4j", 0, 0.2585, 0.5]], "relaxed_in": "r²SCAN+U (U = 3 eV on Cu)", "starting_structure": "a calculated one, made by putting other elements into a structure from the Materials Project or the Crystallography Open Database and relaxing it with the learned potential PET-OMat"}, "ground_state": {"method": "r²SCAN+U", "program": "dft", "energy_above_hull_meV_per_atom": 29, "magnetic_order": "antiferromagnetic"}, "notes_on_the_results": {"notes": ["The anisotropy is not settled, since the spins' response to spin–orbit coupling could not be solved in second variation. Self-consistent runs, which don't need that response, weren't made.", "The remaining notes are on the crystal's structure and ground state.", "The crystal's relaxation began in space group P4/mmm with 10 atoms in the primitive cell, and didn't keep that symmetry.", "In rougher runs, whose k-points may differ, another magnetic order lies only 1.7 meV per Cu above the one that is given, and has a gap in r²SCAN+U that is about 0.3 eV narrower."]}, "run_times": {"this_calculation": ["r²SCAN single point with force-theorem magnetic anisotropy, stopped by an error (20 atoms, 32 k-points, spin-polarised): 13 s on 16 vCPUs (AMD EPYC).", "r²SCAN single point, 2 runs (20 atoms, spin-polarised): 16 s (32 k-points) and 18 s (4×4×4 k-mesh) on 4 vCPUs (AMD EPYC).", "pymatgen, Ewald sums of magnetic dipoles: 1 s on 4 vCPUs (AMD EPYC).", "Together these used 5.8 vCPU-minutes."]}}